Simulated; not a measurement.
{"formula": "C16H16CdN6O8", "space_group": "P-1", "property": "electronic permittivity and Born charges", "method": {"name": "HSE06 perturbation theory, with the ions held, on the structure from r²SCAN+rVV10", "program": "dft", "known_error": "In our tests of HSE06 on 19 crystals without moments, the electronic permittivity was typically 2% from the measured one, and at worst 35% too low, but no tested crystal was molecular or hydrogen-bonded."}, "notes": ["The indices and the reflectance, at normal incidence, hold well below the gap and above the vibrations, and the polarisability is by Clausius and Mossotti's relation. A single permittivity is a mean over directions, and the single index and the reflectance follow from the mean electronic permittivity. The principal indices are listed lowest first, and the birefringence is their spread.", "Tensors have x along a and y in the plane of a and b, and a Born tensor is that of the atom at its site's listed position, with a row for each direction of the field. An element's sites are numbered in the structure's order.", "The structure's stability wasn't tested in HSE06.", "The remaining notes are on the crystal's structure and ground state.", "The gap in r²SCAN+rVV10 is typically 20 to 30% too narrow, by our tests."], "structure": {"cell": {"a": 7.107, "b": 7.577, "c": 8.949, "alpha": 80.71, "beta": 80.33, "gamma": 64.88}, "sites": [["Cd", "1a", 0, 0, 0], ["C", "2i", 0.0873, 0.6775, 0.7682], ["C", "2i", 0.1607, 0.4947, 0.7148], ["C", "2i", 0.2473, 0.5431, 0.9877], ["C", "2i", 0.281, 0.3303, 0.8052], ["C", "2i", 0.3243, 0.3564, 0.9441], ["C", "2i", 0.3537, 0.1215, 0.7753], ["C", "2i", 0.4598, 0.8347, 0.4795], ["C", "2i", 0.4625, 0.1524, 0.3756], ["O", "2i", 0.0204, 0.1733, 0.6005], ["O", "2i", 0.1983, 0.8523, 0.2036], ["O", "2i", 0.2729, 0.5787, 0.349], ["O", "2i", 0.3076, 0.0112, 0.8806], ["N", "2i", 0.1282, 0.7018, 0.9023], ["N", "2i", 0.1487, 0.7508, 0.3195], ["N", "2i", 0.4712, 0.0529, 0.648], ["H", "2i", 0.0069, 0.1903, 0.2983], ["H", "2i", 0.1215, 0.4843, 0.6057], ["H", "2i", 0.2818, 0.5677, 0.0938], ["H", "2i", 0.2889, 0.8986, 0.4939], ["H", "2i", 0.2918, 0.2234, 0.3859], ["H", "2i", 0.4195, 0.2319, 0.0163], ["H", "2i", 0.4742, 0.7762, 0.7218], ["H", "2i", 0.483, 0.3173, 0.5425]], "relaxed_in": "r²SCAN+rVV10", "starting_structure": "a measured one from the Crystallography Open Database"}, "values": {"electronic_permittivity": 2.83, "refractive_index": 1.68, "principal_refractive_indices": [1.54, 1.707, 1.792], "birefringence": 0.252, "reflectance_below_the_gap": 0.065, "electronic_polarisability_Å3_per_formula_unit": 38.8, "electronic_permittivity_tensor": [[2.38, -0.05, -0.02], [-0.05, 3.12, 0.14], [-0.02, 0.14, 3.01]], "born_charges_e": [{"site": "Cd", "mean": 2.69, "tensor": [[2.35, 0.12, -0.34], [0.15, 3.0, -0.05], [-0.36, 0.13, 2.73]]}, {"site": "C1", "mean": 0.17, "tensor": [[0.02, -0.16, 0.02], [0.15, 0.38, 0.25], [0.07, -0.34, 0.09]]}, {"site": "C2", "mean": -0.22, "tensor": [[-0.07, 0.14, 0.05], [0.04, -0.49, -0.12], [0.04, 0.3, -0.1]]}, {"site": "C3", "mean": 0.14, "tensor": [[0.05, 0.2, 0.07], [-0.08, 0.29, -0.22], [0.02, 0.47, 0.09]]}, {"site": "C4", "mean": 0.14, "tensor": [[0.09, -0.07, 0.15], [-0.09, 0.09, -0.07], [0.14, 0.02, 0.24]]}, {"site": "C5", "mean": -0.23, "tensor": [[-0.09, -0.2, -0.12], [-0.06, -0.28, 0.01], [-0.16, -0.44, -0.32]]}, {"site": "C6", "mean": 1.82, "tensor": [[0.91, 0.37, -1.04], [-0.07, 1.71, 0.58], [-1.07, 0.19, 2.83]]}, {"site": "C7", "mean": 0.33, "tensor": [[0.38, 0.15, -0.16], [0.08, -0.08, -0.08], [-0.22, -0.35, 0.69]]}, {"site": "C8", "mean": 0.33, "tensor": [[0.18, -0.15, 0.13], [0.03, 0.81, 0.03], [0.2, 0.39, 0]]}, {"site": "O1", "mean": -1.07, "tensor": [[-1.17, 0.46, 0.54], [0.47, -0.93, -0.26], [0.66, -0.31, -1.12]]}, {"site": "O2", "mean": -1.25, "tensor": [[-0.8, -0.1, 0.29], [-0.1, -1.12, 0.62], [0.4, 0.64, -1.83]]}, {"site": "O3", "mean": -1.11, "tensor": [[-0.69, 0.5, -0.06], [0.37, -1.76, 0.31], [0.04, 0.33, -0.88]]}, {"site": "O4", "mean": -1.61, "tensor": [[-1.31, -0.5, 0.81], [-0.08, -1.43, 0.1], [0.95, 0.69, -2.1]]}, {"site": "N1", "mean": -0.64, "tensor": [[-0.4, -0.08, 0.04], [-0.1, -1.06, -0.23], [0.05, -0.27, -0.48]]}, {"site": "N2", "mean": 2.02, "tensor": [[1.42, -0.79, -0.95], [-0.6, 2.44, -0.56], [-1.35, -0.58, 2.21]]}, {"site": "N3", "mean": -1.07, "tensor": [[-0.61, 0.15, 0.41], [0.02, -0.95, -0.32], [0.38, -0.71, -1.64]]}, {"site": "H1", "mean": 0.14, "tensor": [[0.15, 0.03, -0.03], [0.01, 0.16, 0.02], [-0.03, 0.05, 0.12]]}, {"site": "H2", "mean": 0.17, "tensor": [[0.17, 0.01, -0.04], [0, 0.13, -0.05], [-0.06, -0.06, 0.21]]}, {"site": "H3", "mean": 0.17, "tensor": [[0.16, 0.01, -0.01], [0.04, 0.12, 0.12], [0.04, 0.06, 0.22]]}, {"site": "H4", "mean": 0.04, "tensor": [[-0.01, 0.03, 0], [0.02, 0.13, 0.04], [0.05, 0.1, -0.01]]}, {"site": "H5", "mean": 0.03, "tensor": [[-0.03, 0.02, 0], [0.06, -0.02, -0.06], [-0.06, -0.12, 0.13]]}, {"site": "H6", "mean": 0.2, "tensor": [[0.2, -0.05, 0.01], [-0.08, 0.22, -0.07], [0.08, -0.08, 0.18]]}, {"site": "H7", "mean": 0.09, "tensor": [[0.13, -0.02, 0.02], [-0.06, 0.11, 0.08], [0, -0.02, 0.02]]}, {"site": "H8", "mean": 0.09, "tensor": [[0.17, -0.03, 0.05], [-0.07, 0.03, -0.09], [0, 0, 0.06]]}]}, "ground_state": {"method": "r²SCAN+rVV10", "program": "dft", "energy_above_hull_meV_per_atom": 371, "magnetic_order": "none"}, "notes_on_the_results": {"notes": ["Light that passes straight through the layers has indices of 1.629 and 1.792, which differ by 0.163."]}, "run_times": {"this_property": ["HSE06 single point (47 atoms, 8 k-points): 25 s on 16 vCPUs (Intel Xeon).", "HSE06 DFPT permittivity and Born charges with their ground state (47 atoms, 8 k-points, further k-points of its own for the field's response): 4.2 min on 16 vCPUs (Intel Xeon).", "Together these used 73 vCPU-minutes."]}}